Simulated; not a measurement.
{"film": "amorphous Ga–Zn oxide (Ga:Zn = 5:1)", "defect": "an oxygen vacancy", "method": "Plane-wave PAW DFT in VASP 6.6.1, with the potentials In_d, Ga_d_GW, Zn, O and H, at 450 eV, in a periodic amorphous cell of about 72 metal atoms, made self-consistent at the one k-point (¼, ¼, ¼). Each run begins with a rough one in PBEsol, which in a charged cell gives a BRMIX warning, as it starts from neutral atoms. Every run is a single point at a structure that r²SCAN relaxed in our DFT code, in a cell that a learned potential had quenched. A defect's structure is a minimum from a search about one site. It needn't be the lowest there, nor its charge the stable one. The cell has one defect for about 100 O, and a uniform background cancels any charge. Its O are matched to the perfect film's by the least movement, which also names any vacant site, and a distance from the defect is from the nearest of that site and its H. r²SCAN and LAK are meta-GGAs, and HSE06 is a screened hybrid. A quadrupole coupling, as NMR sees it, is C_Q = eQV_zz/h, where V_zz is the largest principal value in size of the electric field gradient at the nucleus, with the atoms at rest and no spin. η is that tensor's asymmetry, from 0 to 1, and near 1 the sign of C_Q means little. Q is 2.85783 for ²H, −25.58 for ¹⁷O, 772 for ¹¹⁵In, 107 for ⁷¹Ga and 122 for ⁶⁷Zn, in mb (Pyykkö, Mol. Phys. 116, 1328, 2018), the last good to 8%. The cores are frozen, so their polarisation is left out. The atoms described are any H, any hydroxyl's O, the nearest metal to any H on metal and, where electrons are trapped, the nearby metal or pair of metals whose spheres gain most s electrons in r²SCAN. Beside an H, those must also match the metals that hold the electrons in our DFT code. If that leaves no O or no metal, the most changed one is added, which is that within 4 Å whose 1s level the defect moves most, up or down. In, Ga and Zn count as bonded to O within 2.65, 2.35 and 2.5 Å, and to H within 2.45, 2.2 and 2.25, and H to O within 1.3.", "film's_making": "The film is modelled by 8 cubic, periodic and stoichiometric cells of 174 atoms, with no surface and no hydrogen of their own. A learned potential cooled each from a melt, at 10 K/ps from 1,900 to 700 K, at no pressure. r²SCAN relaxed the cells to zero pressure, though a cube keeps a shear stress of about 1 GPa, and aged them: it put a vacancy (neutral, and +2) or a proton at each O, or a hydride beside each metal atom, relaxed, undid that and relaxed again, and kept any form that was over 0.04 eV lower with no O–O or metal–metal bond. A wider search can still find lower ones. A sputtered or ALD film isn't made so, and its structure may differ.", "known_errors": "Against PySCF's r²SCAN with all electrons in 11 small molecules, the gradients at In, Ga and Zn were on average 10 to 12% too small with the usual potentials, and 2 to 4% with semicore ones, which free the next s and p shells. With either they were about 4% too small at O, and 3% too large at H. In four cells of amorphous InGaZnO₄, semicore potentials raised In's by 10%, Ga's by 9% and Zn's by 4%. No value here is corrected for that. In five defects' cells with the usual potentials, a cutoff of 600 eV or four k-points moved an element's in r²SCAN by under 1% on average. No larger cell was tried, and no second code has repeated a film.", "lab_check": "Against seven measured couplings of Zn, Ga and O in crystalline oxides and hydroxides, r²SCAN's median miss was 20%, which misses our bar of 15%, LAK's 20% and HSE06's 18%. r²SCAN's were 20 to 26% too small at three Ga, 43% at the one Zn, and up to 17% too large at three O. With semicore potentials, which we tried afterwards, its median miss was 18%. We found none at In or H, or in a film.", "series": "Quadrupole couplings: oxygen vacancies in amorphous Ga–Zn oxide (Ga:Zn = 5:1)", "cell": {"name": "cell 8, site 133", "atoms_with_no_defect": "Ga60 Zn12 O102", "side_Å": 12.8, "film's_density_g/cm³": 5.2}, "charge": "0", "metals_about_the_vacant_site_in_the_perfect_film": "Ga3", "atoms_within_4_Å_of_the_defect_or_described_below,_by_their_numbers_in_this_cell,_xyz_in_Å": "the vacant site: 0.00 0.00 0.00; Ga 51: 1.57 -0.49 0.12; Ga 37: 0.10 1.56 -0.61; Ga 25: -1.63 -1.16 1.03; O 139: -1.00 0.29 2.00; O 106: -1.31 -2.31 -0.33; O 141: -1.74 1.64 -1.23; O 78: 1.47 -2.41 0.05; O 153: -0.17 2.88 0.73; O 93: 2.39 -0.44 1.84; Ga 23: -0.74 2.11 2.28; O 167: 3.17 -0.11 -0.82; Ga 20: 0.15 -3.07 -1.14; O 116: -3.24 -0.79 0.19; O 75: 1.08 2.60 -1.91; O 170: 2.54 2.15 0.98; Zn 70: -3.19 0.45 -1.45; O 171: -1.36 -2.16 2.60; Ga 43: 2.33 1.23 2.57; O 122: 0.41 -2.39 -2.90; O 154: 1.96 0.28 -3.37; Ga 2: -0.98 -0.72 3.78; O 94: 0.81 2.10 3.29", "about_this_form": ["The film doesn't go back once this defect is undone, so its changes include a lasting rearrangement."], "nuclei": [{"nucleus": "¹⁷O of atom 106", "is": "the most changed O within 4 Å", "neighbours_(and_how_many_O_each_metal_has)": "Ga at 1.81 Å (4 O), Ga at 1.83 Å (4 O), Zn at 2.08 Å (5 O)", "from_the_defect_Å": 2.68, "in_the_perfect_film": "Ga at 1.87 Å (4 O), Ga at 1.89 Å (4 O), Ga at 2.03 Å (5 O), Zn at 2.49 Å (5 O)", "moved_from_there_Å": 0.55, "in_the_perfect_film_in_r²SCAN": {"C_Q_MHz": 3.97, "η": 0.23}, "C_Q_MHz": {"r²SCAN": 4.36, "LAK": 3.99, "HSE06": 4.59}, "η": {"r²SCAN": 0.93, "LAK": 0.95, "HSE06": 0.93}}, {"nucleus": "⁷¹Ga of atom 37", "is": "a metal with a share of the trapped electrons", "neighbours": "O at 1.90, 1.93 and 1.94 Å; nearest metal Ga at 2.63 Å", "from_the_defect_Å": 1.68, "in_the_perfect_film": "O at 1.85, 1.86, 1.87 and 1.92 Å; nearest metal Zn at 2.99 Å", "moved_from_there_Å": 0.37, "s_electrons_gained_in_r²SCAN": 0.09, "in_the_perfect_film_in_r²SCAN": {"C_Q_MHz": 9.8, "η": 0.61}, "C_Q_MHz": {"r²SCAN": -15.9, "LAK": -17.2, "HSE06": -16.5}, "η": {"r²SCAN": 0.39, "LAK": 0.37, "HSE06": 0.38}}, {"nucleus": "⁷¹Ga of atom 51", "is": "a metal with a share of the trapped electrons", "neighbours": "O at 1.89, 1.90 and 1.93 Å; nearest metal Ga at 2.63 Å", "from_the_defect_Å": 1.65, "in_the_perfect_film": "O at 1.83, 1.85, 1.86 and 1.89 Å; nearest metal Ga at 3.03 Å", "moved_from_there_Å": 0.34, "s_electrons_gained_in_r²SCAN": 0.09, "in_the_perfect_film_in_r²SCAN": {"C_Q_MHz": -8.0, "η": 0.48}, "C_Q_MHz": {"r²SCAN": -18.8, "LAK": -20.3, "HSE06": -19.7}, "η": {"r²SCAN": 0.45, "LAK": 0.41, "HSE06": 0.42}}], "other_atoms_within_4_Å": {"columns": "the atom (and its neighbours), its distance from the defect in Å, C_Q in MHz in the perfect film in r²SCAN, the same here in r²SCAN, LAK and HSE06, and η here in r²SCAN", "rows": ["Ga 25 (4 O, was 5 O) 2.25 7.5 28.7 28.8 29.7 0.63", "O 139 (Ga3) 2.25 6.40 5.39 5.07 5.55 0.98", "O 141 (Ga2Zn) 2.68 6.20 6.24 5.80 6.42 0.50", "O 78 (Ga3) 2.83 5.93 5.83 5.42 6.05 0.39", "O 153 (Ga2Zn) 2.97 5.32 5.02 4.80 5.12 0.53", "O 93 (Ga3) 3.05 5.60 6.10 5.75 6.22 0.11", "Ga 23 (4 O) 3.19 16.2 -12.1 -12.1 -12.8 0.42", "O 167 (Ga4) 3.27 -3.70 -2.59 -2.44 -2.68 0.72", "Ga 20 (4 O) 3.28 17.7 -20.1 -20.1 -20.9 0.27", "O 116 (Ga2Zn2) 3.34 -3.07 -3.50 -3.26 -3.67 0.67", "O 75 (Ga3) 3.40 5.99 5.63 5.36 5.80 0.55", "O 170 (Ga2Zn) 3.47 2.98 -4.26 -4.10 -4.40 0.95", "Zn 70 (4 O) 3.53 -26.3 -23.8 -24.0 -25.0 0.63", "O 171 (Ga3) 3.64 5.50 5.25 4.79 5.52 0.38", "Ga 43 (4 O) 3.67 -18.6 -26.7 -26.8 -27.7 0.36", "O 122 (Ga3) 3.78 5.81 6.03 5.55 6.26 0.29", "O 154 (Ga3) 3.90 5.97 5.87 5.51 6.03 0.02", "Ga 2 (5 O, was 4 O) 3.97 21.0 -14.5 -14.7 -15.2 0.37", "O 94 (Ga3) 3.98 5.43 3.80 3.63 3.94 0.15"]}, "run_times": ["r²SCAN ground state, with core levels and field gradients, in VASP, 2 runs (173 to 174 atoms): 670 to 838 s each on 16 vCPUs (Intel Xeon).", "LAK ground state, with core levels and field gradients, in VASP (173 atoms): 701 s on 16 vCPUs (AMD EPYC).", "HSE06 ground state, with core levels and field gradients, in VASP (173 atoms): 4,622 s on 16 vCPUs (AMD EPYC)."]}